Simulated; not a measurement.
{"formula": "SnS2", "space_group": "P-3m1", "property": "core-level binding energy in X-ray photoemission", "of": {"line": "S 2p3/2"}, "method": {"name": "HSE06 without the valence electrons' spin–orbit coupling, with a core electron taken out of one atom in a supercell of 54 atoms, and the valence electrons relaxed (ΔSCF)", "program": "dft", "known_error": "In our tests without moments, this calculation in HSE06 missed 25 measured lines of B to Ti by 0.45 eV on average, mostly on the low side."}, "notes": ["The hole leaves the supercell charged. The DFT code adds 0.28 eV for its periodic images, with the electrons' permittivity of 5.2 to 7.5 that it gives in r²SCAN.", "Counted from the valence band's top, an energy tells as much of that top as of the atom's charge, and a spectrum that is counted from the Fermi level would lie higher.", "The energies are the calculation's own, with no measured line to set their scale. In the supercell, the DFT code's search for a lower state of the electrons was off. Satellites, vibrations and surfaces are left out.", "The remaining notes are on the crystal's structure and ground state.", "The gap in r²SCAN+rVV10 is typically 20 to 30% too narrow, by our tests."], "values": {"binding_energy_from_the_valence_band_top_eV": 159.71, "counted_from": "the valence band's top"}, "structure": {"cell": {"a": 3.661, "c": 5.965}, "sites": [["Sn", "1a", 0, 0, 0], ["S", "2d", "1/3", "2/3", 0.2455]], "relaxed_in": "r²SCAN+rVV10", "starting_structure": "a calculated one from the Materials Project"}, "ground_state": {"method": "r²SCAN+rVV10", "program": "dft", "energy_above_hull_meV_per_atom": 0, "magnetic_order": "none"}, "notes_on_the_results": {"notes": ["The same calculation in plain r²SCAN gives 162.11 eV. Part of that difference is the core's own, and alike in all of the element's crystals."]}, "run_times": {"this_property": ["HSE06 single point (3 atoms, 196 k-points): 8 s on 16 vCPUs (AMD EPYC).", "r²SCAN DFPT permittivity and Born charges with their ground state (3 atoms, 288 k-points, 288-point k-mesh for the density and further k-points of its own for the field's response): 11 s on 4 vCPUs (AMD EPYC).", "pydefect, image-charge correction: 2 s on 4 vCPUs (AMD EPYC).", "HSE06 ΔSCF core-level binding energy from a ground state and a spin-polarised core-hole run (54 atoms, 9 k-points): 13 min on 32 vCPUs (AMD EPYC).", "r²SCAN+rVV10 single point (3 atoms, 162 k-points): 4 s on 4 vCPUs (AMD EPYC).", "r²SCAN single point (3 atoms, 162 k-points): 4 s on 4 vCPUs (AMD EPYC).", "r²SCAN ΔSCF core-level binding energy from a ground state and a spin-polarised core-hole run (54 atoms, 9 k-points): 49 s on 16 vCPUs (AMD EPYC).", "Together these used 7.0 vCPU-hours."]}}